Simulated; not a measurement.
{"formula": "InPuBr5", "space_group": "P-1", "property": "magnetic ground state among collinear orders", "method": {"name": "r²SCAN+rVV10", "program": "dft", "known_error": "On compounds of Ce, Yb and the actinides in our tests, it told rightly whether a magnet has a net moment or is an antiferromagnet in 29 of 41, and gave moments to 30 of 43 that have no magnetic order."}, "notes": ["The moments are spins alone, and a site's is that within a sphere whose radius is about 0.4 of its atom's shortest bond.", "A label such as Pu1 counts that element's sites, in the structure's order.", "The values with spin–orbit coupling rest on a further run, with no atom moved and the spins started along c. All the others leave it out. A small change in an actinide's spin doesn't show that the coupling matters little.", "A partly filled 5f shell has several states in r²SCAN, and a calculation can end in one that is up to 0.1 eV per atom above the lowest, with another gap and another ranking of the magnetic orders. An order of the 5f electrons can distort a crystal far more here than it really does: in our tests it strained a cubic one by 3.5%.", "The moments on plutonium are the spins alone, without the orbital moment, which opposes the spin and is usually as large or larger. The real moments on plutonium, and their order, may be quite different, or they may vanish. With five 5f electrons plutonium's real moment is about 1 μB at most, and with six it is zero, so a larger spin here doesn't mean a larger real moment.", "r²SCAN puts the filled 5f levels of plutonium too high and the empty ones too low, so the real gap may be much wider than r²SCAN's, as it was by 1.5 to 2 eV in our tests of three dioxides."], "caution": "Some of these results are doubtful; see the notes after them.", "structure": {"cell": {"a": 6.831, "b": 7.07, "c": 10.422, "alpha": 98.91, "beta": 108.28, "gamma": 92.38}, "sites": [["In", "2i", 0.4185, 0.4773, 0.2949], ["Pu", "1a", 0, 0, 0], ["Pu", "1b", 0, 0, 0.5], ["Br", "2i", 0.0263, 0.1913, 0.2757], ["Br", "2i", 0.1916, 0.6954, 0.1121], ["Br", "2i", 0.2216, 0.3282, 0.6976], ["Br", "2i", 0.3533, 0.7778, 0.516], ["Br", "2i", 0.4033, 0.2059, 0.0737]], "relaxed_in": "r²SCAN+rVV10", "starting_structure": "a guess, made by putting other elements into a known structure and scaling its cell"}, "values": {"magnetic_order": "antiferromagnetic", "kind_of_order_is_decided_in_this_method": false, "net_moment_μB_per_formula_unit": 0.0, "site_moments_μB": {"In": [0.25, -0.25], "Pu1": [4.72, -4.72], "Pu2": [4.88, -4.88], "Br1": [0.06, -0.06], "Br2": [0.07, -0.07], "Br4": [0.03, -0.03], "Br5": [0.09, -0.09]}, "with_spin_orbit": {"sizes_of_spin_moments_μB": {"In": 0.24, "Pu": 4.66}}, "without_it_on_the_same_k_points": {"sizes_of_spin_moments_μB": {"In": 0.25, "Pu": {"from": 4.72, "to": 4.88}}}, "list_of_orders": [{"order": "the ground state's order (spins opposed in none of the Pu1–Pu2 pairs at 5.21 Å, all of the Pu1–Pu1 pairs at 6.83 Å and none at 7.07 Å)", "energy_meV_per_magnetic_atom": -17.2}, {"order": "spins opposed in all of the Pu1–Pu2 pairs at 5.21 Å, all of the Pu1–Pu1 pairs at 6.83 Å and all at 7.07 Å", "energy_meV_per_magnetic_atom": -15.6}, {"order": "spins opposed in none of the Pu1–Pu2 pairs at 5.21 Å, none of the Pu1–Pu1 pairs at 6.83 Å and all at 7.07 Å", "energy_meV_per_magnetic_atom": -9.5}, {"order": "parallel spins", "energy_meV_per_magnetic_atom": 0}]}, "ground_state": {"method": "r²SCAN+rVV10", "program": "dft", "energy_above_hull_meV_per_atom": 159}, "notes_on_the_results": {"notes": ["By their coarse meshes of k-points, the list's energies can be several meV off.", "The crystal's relaxation began in space group C2/c with 14 atoms in the primitive cell, and didn't keep that symmetry.", "The magnetic order is undecided, since the lowest states are too close to rank with confidence. One of them has a net moment of 6.0 μB per formula unit, and the values are for another. Spins are parallel out to 5.21 Å, and opposed in all of the Pu1–Pu1 pairs at 6.83 Å and in all of the Pu2–Pu2 pairs at 6.83 Å. The spins form alternating (100) layers, 6.5 Å apart.", "This is the lowest state found from 25 collinear starts. The list's distances and energies, per Pu, are from rougher runs with fewer k-points, on one structure close to the final one. With the two compared states relaxed and with the full k-points, this state lies 0.7 meV per Pu below parallel spins. The list leaves out further states, from −8.7 up.", "The states in the list of orders may have different fillings of the f orbitals, and much of their differences in energy may not be a coupling of the spins.", "Parallel spins gain 217 meV per Pu by a distortion that changes the crystal's symmetry, to which an opposed order led, and the comparison allows for that. Much of that gain may come from another filling of the f orbitals, and not from the atoms' moves."]}}